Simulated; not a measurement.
{"series": "Loss of SMe from Sc(SMe)Z2 as a radical, in the gas", "what_changes": "the ligand Z, which stays", "about": "These values are gathered from the members' own records, and the series may have further members that aren't given here. A pair of members is compared in the methods that have both. The methods disagree on it if two put it in opposite orders, each by more than any stated margin, and it's otherwise too close to tell if one is within that margin. Signs are counted likewise. A percentage is null where the mean size is within the margin. Agreement between methods doesn't show that they're right.", "quantities": [{"quantity": "the reaction's enthalpy at 298 K, in kJ/mol", "methods_and_checks": ["Single points, in Gaussian bases, on PBE0-D3(BJ) structures, with shared vibrational and spin–orbit terms. CCSD(T) is in a triple-zeta basis, with MP2's correction to quadruple zeta. A member may never have been made. The check that follows covers only the members that are marked as within it. On 30 measured transition metals' bond enthalpies (nearly all to F, Cl or methyl, and none of them to Zr or Hf), ωB97M-V is off by a mean of 18 kJ/mol (4.8%), and passes the marks that were set beforehand."], "members": [{"member": "ScCp2(SMe) (Z = Cp)", "ωB97M-V": 339.8, "PBE0-D3(BJ)": 338.5, "r²SCAN-D4": 343.6, "ωB97M(2)": 358.4, "CCSD(T)": 359.3}, {"member": "ScCl2(SMe) (Z = Cl)", "ωB97M-V": 343.4, "PBE0-D3(BJ)": 348.0, "r²SCAN-D4": 353.3, "ωB97M(2)": 352.4, "CCSD(T)": 358.9}, {"member": "Sc(SMe)3 (Z = SMe, methanethiolato)", "ωB97M-V": 360.6, "PBE0-D3(BJ)": 361.7, "r²SCAN-D4": 363.4, "ωB97M(2)": 365.3, "CCSD(T)": 372.1}], "agreement": {"margin": 4.0, "all methods": {"on_each_member's_sign": {"agree": 3, "disagree": 0}, "on_each_pair's_order": {"agree": 2, "disagree": 1}}, "PBE0-D3(BJ) against ωB97M-V": {"on_each_member's_sign": {"agree": 3, "disagree": 0}, "on_each_pair's_order": {"agree": 2, "disagree": 0, "too_close_to_tell": 1}, "mean_difference": 1.47, "mean_absolute_difference_as_percent_of_the_mean_size": 0.7, "mean_absolute_difference_in_changes_between_members_as_percent_of_their_mean_size": 28.4}, "r²SCAN-D4 against ωB97M-V": {"on_each_member's_sign": {"agree": 3, "disagree": 0}, "on_each_pair's_order": {"agree": 2, "disagree": 0, "too_close_to_tell": 1}, "mean_difference": 5.5, "mean_absolute_difference_as_percent_of_the_mean_size": 1.6, "mean_absolute_difference_in_changes_between_members_as_percent_of_their_mean_size": 34.1}, "ωB97M(2) against ωB97M-V": {"on_each_member's_sign": {"agree": 3, "disagree": 0}, "on_each_pair's_order": {"agree": 2, "disagree": 0, "too_close_to_tell": 1}, "mean_difference": 10.8, "mean_absolute_difference_as_percent_of_the_mean_size": 3.1, "mean_absolute_difference_in_changes_between_members_as_percent_of_their_mean_size": 66.8}, "CCSD(T) against ωB97M-V": {"on_each_member's_sign": {"agree": 3, "disagree": 0}, "on_each_pair's_order": {"agree": 2, "disagree": 0, "too_close_to_tell": 1}, "mean_difference": 15.5, "mean_absolute_difference_as_percent_of_the_mean_size": 4.5, "mean_absolute_difference_in_changes_between_members_as_percent_of_their_mean_size": 38.5}}}, {"quantity": "the length of the bond that breaks, in Å", "methods_and_checks": ["Relaxed in PBE0-D3(BJ), in the DFT code. On 33 measured gas-phase bond lengths, PBE0-D3(BJ) is off by a mean of 0.009 Å (0.5%), and passes the marks that were set beforehand."], "members": [{"member": "ScCp2(SMe) (Z = Cp)", "PBE0-D3(BJ)": 2.427}, {"member": "ScCl2(SMe) (Z = Cl)", "PBE0-D3(BJ)": 2.347}, {"member": "Sc(SMe)3 (Z = SMe, methanethiolato)", "PBE0-D3(BJ)": 2.393}]}]}